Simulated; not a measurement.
{"material": "PtTeSe on WSe₂", "family": "stacked monolayers of transition-metal dichalcogenides", "design": {"first": "WSe2", "second": "PtTeSe"}, "what": "The band offsets of one monolayer on another. The barrier for an electron is the second sheet's conduction edge less the first's, and for a hole the first's valence edge less the second's. Where a sheet's two faces are of different elements, the one named last faces the other sheet. A polar sheet's free structure may be given either way up. No sheet's stability was tested. Structures are Cartesian, in Å.", "method": "Each free sheet is relaxed in r²SCAN+rVV10 within its structure type, after a rough relaxation in PBEsol. Its band edges against the vacuum are HSE06's, with r²SCAN's shift by spin–orbit coupling. A slightly strained common cell, relaxed in r²SCAN+rVV10, adds the dipole that joining makes. It stands for a twisted or incommensurate stack, on which the spacing and binding depend. The sheets' mixing of states and screening of each other are left out, as are excitons, and an alloy is one ordered cell. All is in VASP, without spin polarisation.", "check_against_measurements": {"summary": "Five measured barriers for electrons, all between dichalcogenides of Mo, W or Pt, were missed by 0.07 eV on average, and the difference between two that share a sheet by 0.13 eV, against 0.29 for predicting no change. Three are differences of excitons' energies that neglect their binding, so are probably too small (Baranowski 2017, Catanzaro 2023, Zhao 2024), one is converted from a valence offset (Li 2021, with Goryca 2019's gaps), and the only one from tunnelling spectra was missed by 0.26 eV (Zhang 2025). No polar sheet, no sheet of Zr, Hf or Pd, and no gap or binding energy was checked.", "properties": {"barrier for electrons": {"bar": "missed, with only five measured junctions and four independent changes, where it asks for six of each (their error in a change was 0.13 eV, against 0.29 for predicting none)", "least_change_taken_as_resolved": "0.3 eV"}}, "failed": {"barrier for holes": "an error in a change of 1.12 eV, against a bar of 0.35 and 1.07 for predicting no change, mostly through three doubtful measurements among nine"}}, "first": {"name": "WSe2", "formula": "WSe2", "structure_type": "trigonal prisms, like MoS₂", "edges_against_the_facing_vacuum_eV": {"r2SCAN": {"valence": -5.308, "conduction": -3.622}, "HSE06": {"valence": -5.493, "conduction": -3.472}, "HSE06_with_spin_orbit_shift": {"valence": -5.248, "conduction": -3.527}}, "edges_in_this_cell's_zone": ["K", "K"], "gap_eV": 1.72, "least_direct_gap_eV": 1.72, "vacuum_rise_from_far_to_facing_side_eV": -0.0, "before_relaxing": {"symbols": ["Se", "W", "Se"], "cell": [[3.3667, 0.0, 0.0], [-1.68335, 2.915648, 0.0], [0.0, 0.0, 17.362545]], "positions": [[-0.0, 1.943765, 7.0], [0.0, 0.0, 8.681272], [-0.0, 1.943765, 10.362545]]}, "relaxed": {"symbols": ["Se", "W", "Se"], "cell": [[3.304491, 0.0, 0.0], [-1.652245, 2.861773, 0.0], [0.0, 0.0, 17.333978]], "positions": [[-0.0, 1.907849, 7.0], [-0.0, 0.0, 8.666989], [-0.0, 1.907849, 10.333978]]}}, "second": {"name": "PtTeSe", "formula": "PtTeSe", "structure_type": "octahedra, like CdI₂", "edges_against_the_facing_vacuum_eV": {"r2SCAN": {"valence": -5.848, "conduction": -4.722}, "HSE06": {"valence": -5.997, "conduction": -4.565}, "HSE06_with_spin_orbit_shift": {"valence": -5.727, "conduction": -4.596}}, "edges_in_this_cell's_zone": ["Γ", "0.82 Å⁻¹ from Γ"], "gap_eV": 1.131, "least_direct_gap_eV": 1.656, "vacuum_rise_from_far_to_facing_side_eV": 0.883, "before_relaxing": {"symbols": ["Se", "Pt", "Te"], "cell": [[3.6608, 0.0, 0.0], [-1.8304, 3.170346, 0.0], [0.0, 0.0, 17.188142]], "positions": [[-0.0, 2.113564, 7.0], [0.0, 0.0, 8.444454], [1.8304, 1.056782, 10.188142]]}, "relaxed": {"symbols": ["Se", "Pt", "Te"], "cell": [[3.832608, 0.0, 0.0], [-1.916304, 3.319136, 0.0], [0.0, 0.0, 16.727501]], "positions": [[-0.0, 2.212757, 7.0], [-0.0, 0.0, 8.309944], [1.916304, 1.106379, 9.727501]]}}, "alignment": "type II, with electrons in PtTeSe and holes in WSe₂, 0.80 eV apart", "barriers_from_first_into_second_eV": {"electron": -0.918, "hole": 0.329}, "stack": {"principal_strains": [[0.0022, 0.0022], [-0.0022, -0.0022]], "spacing_A": 3.479, "rigid_binding_meV_per_A2": 16.23, "rise_of_second_sheet_by_the_dipole_eV": 0.15, "before_relaxing": {"symbols": ["Se", "W", "Se", "Se", "W", "Se", "Se", "W", "Se", "Se", "W", "Se", "Se", "Pt", "Te", "Se", "Pt", "Te", "Se", "Pt", "Te"], "cell": [[6.623643, 0.0, 0.0], [-3.311821, 5.736243, 0.0], [0.0, 0.0, 23.337479]], "positions": [[-0.0, 1.912081, 7.0], [0.0, 0.0, 8.666989], [-0.0, 1.912081, 10.333978], [-1.655911, 4.780203, 7.0], [-1.655911, 2.868122, 8.666989], [-1.655911, 4.780203, 10.333978], [3.311821, 1.912081, 7.0], [3.311822, 0.0, 8.666989], [3.311821, 1.912081, 10.333978], [1.655911, 4.780203, 7.0], [1.655911, 2.868122, 8.666989], [1.655911, 4.780203, 10.333978], [1.41394, 2.082081, 13.609978], [0.31, 3.994162, 14.919922], [-0.79394, 2.082081, 16.337479], [4.725762, 0.17, 13.609978], [3.621822, 2.082081, 14.919922], [2.517881, 0.17, 16.337479], [-1.897881, 3.994162, 13.609978], [0.31, 0.17, 14.919922], [2.517881, 3.994162, 16.337479]]}, "relaxed": {"symbols": ["Se", "W", "Se", "Se", "W", "Se", "Se", "W", "Se", "Se", "W", "Se", "Se", "Pt", "Te", "Se", "Pt", "Te", "Se", "Pt", "Te"], "cell": [[6.623643, 0.0, 0.0], [-3.311821, 5.736243, 0.0], [0.0, 0.0, 23.544542]], "positions": [[-0.000277, 1.91198, 7.000537], [-0.000573, 0.000227, 8.664906], [-0.002791, 1.912353, 10.331622], [-1.655929, 4.780402, 7.0], [4.967542, 2.868482, 8.665386], [-1.654462, 4.78391, 10.326145], [3.311901, 1.912062, 7.000849], [3.312661, 0.000464, 8.665008], [3.312463, 1.912554, 10.33415], [1.655933, 4.779991, 7.00032], [1.655676, 2.867006, 8.665389], [1.656467, 4.775817, 10.329369], [1.41726, 2.08299, 13.807293], [0.310449, 3.993778, 15.119823], [-0.793151, 2.082152, 16.543704], [4.723756, 0.174733, 13.808797], [3.622375, 2.082059, 15.123279], [2.517357, 0.169044, 16.544542], [-1.899986, 3.988535, 13.811824], [0.310236, 0.170428, 15.118685], [2.517664, 3.995142, 16.544207]]}}, "run_times": ["r²SCAN+rVV10 relaxation of a free sheet in VASP, on 10×10 k-points (3 atoms): 314 s on 16 vCPUs (Intel Xeon).", "r²SCAN and HSE06 bands of a free sheet in VASP, on 18×18 k-points (3 atoms): 209 s on 16 vCPUs (Intel Xeon).", "r²SCAN bands of a free sheet with spin–orbit coupling in VASP, on 36×36 k-points (3 atoms): 575 s on 16 vCPUs (AMD EPYC).", "r²SCAN+rVV10 relaxation of a free sheet in VASP, on 8×8 k-points (3 atoms): 278 s on 16 vCPUs (AMD EPYC).", "r²SCAN and HSE06 bands of a free sheet in VASP, on 12×12 k-points (3 atoms): 87 s on 16 vCPUs (Intel Xeon).", "r²SCAN bands of a free sheet with spin–orbit coupling in VASP, on 24×24 k-points (3 atoms): 518 s on 16 vCPUs (AMD EPYC).", "r²SCAN+rVV10 search for the stack's spacing in VASP, on 4×4 k-points (21 atoms): 1,250 s on 16 vCPUs (AMD EPYC).", "r²SCAN+rVV10 relaxation of the stack in VASP, on 4×4 k-points (21 atoms): 606 s on 16 vCPUs (AMD EPYC).", "r²SCAN+rVV10 energy and dipole of the stack in VASP, on 4×4 k-points (21 atoms): 430 s on 16 vCPUs (Intel Xeon).", "r²SCAN+rVV10 energy and dipole of the stack's lower sheet in VASP, on 4×4 k-points (12 atoms): 269 s on 16 vCPUs (AMD EPYC).", "r²SCAN+rVV10 energy and dipole of the stack's upper sheet in VASP, on 4×4 k-points (9 atoms): 134 s on 16 vCPUs (AMD EPYC)."]}